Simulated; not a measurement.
{"formula": "LuNiBi", "space_group": "F-43m", "property": "elastic stiffness", "method": {"name": "r²SCAN, from the stresses under strains of about 1% with the atoms relaxed, at 0 K", "program": "dft", "known_error": "In our tests of r²SCAN on semiconductors and insulators without moments, the bulk modulus was typically 6% from the measured one (167 crystals), and the shear modulus 4%, mostly too high (57)."}, "notes": ["The constants are the independent ones, in Voigt's notation.", "The first three moduli are a polycrystal's, as Hill's means of Reuss's and Voigt's bounds, and they give the sound speeds and the Debye temperature. The hydrostatic bulk modulus is a single crystal's, in the limit of zero pressure. The minimum conductivity is Cahill's estimate of what vibrations alone would carry in the same solid fully disordered, at high temperature, and isn't the crystal's.", "An elastically stable crystal can still have unstable vibrations.", "The values leave out spin–orbit coupling.", "The remaining notes are on the crystal's structure and ground state.", "Without spin–orbit coupling, the gap in r²SCAN of a compound of Pb, Bi or Po can be far wider than the real one, as it is in PbTe and Bi₂Te₃."], "structure": {"cell": {"a": 6.352}, "sites": [["Lu", "4a", 0, 0, 0], ["Ni", "4c", 0.25, 0.25, 0.25], ["Bi", "4b", 0.5, 0.5, 0.5]], "relaxed_in": "r²SCAN", "starting_structure": "a calculated one from the Materials Project"}, "values": {"bulk_modulus_GPa": 93.3, "shear_modulus_GPa": 58.6, "young_modulus_GPa": 145, "poisson_ratio": 0.24, "elastically_stable": true, "elastic_constants_GPa": {"C11": 185, "C12": 47.2, "C44": 52.4}, "density_g_per_cm3": 11.5, "hydrostatic_bulk_modulus_GPa": 93.3, "bulk_modulus_bounds_GPa": [93.3, 93.3], "shear_modulus_bounds_GPa": [58.1, 59.1], "universal_anisotropy_index": 0.09, "bulk_over_shear_modulus": 1.59, "young_moduli_along_x_y_z_GPa": [166, 166, 166], "linear_compressibilities_along_x_y_z_per_TPa": [3.57, 3.57, 3.57], "longitudinal_sound_speed_km_per_s": 3.87, "transverse_sound_speed_km_per_s": 2.26, "mean_sound_speed_km_per_s": 2.51, "debye_temperature_K": 269, "minimum_lattice_thermal_conductivity_W_per_m_K": 0.61}, "ground_state": {"method": "r²SCAN", "program": "dft", "energy_above_hull_meV_per_atom": 0, "magnetic_order": "none"}, "run_times": {"this_property": ["r²SCAN relaxation in a fixed cell for the elastic constants, 2 runs (3 atoms, 17×17×17 k-mesh, 3 steps): 72 to 78 s each on 16 vCPUs (AMD EPYC)."]}}